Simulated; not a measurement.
{"formula": "Sc3RhSi3", "space_group": "C2/m", "property": "relaxed structure and formation energy", "method": {"name": "r²SCAN", "program": "dft", "known_error": "On alloys and other crystals with few anions or none in our tests, it missed measured formation enthalpies by 0.05 eV per atom and volumes by 1.5% on average. Its competing phases and elements may have used any of our builds. Put on one zero, their energies agreed within 0.13 meV per atom in nine of ten, but about one magnetic run in fifty ended in another state."}, "notes": ["A learned potential took the relaxation's first steps, and DFT finished it. No distortion of lower symmetry was looked for, except any that an order of spins or orbitals brings, so the crystal may be unstable against one.", "The hull is built from a list of measured and predicted phases of these elements, in the same method. Most of those were relaxed by a learned potential and then loosely by DFT, which in a few left the potential's cell as it was.", "In our tests the cohesive energies of 22 transition metals missed by 0.4 eV per atom on average, and a compound carries its elements' errors in proportion.", "The states at the Fermi level are averaged over about 0.1 eV.", "A label such as Sc1 counts that element's sites, in the structure's order.", "The formation energy is relative to hcp Sc (ferromagnetic in r²SCAN, unlike the real metal; the moments lower that metal by about 40 meV per Sc atom), fcc Rh and diamond Si."], "structure": {"cell": {"a": 10.019, "b": 4.023, "c": 12.851, "beta": 110.37}, "sites": [["Sc", "4i", 0.0213, 0, 0.3754], ["Sc", "4i", 0.1013, 0, 0.9211], ["Sc", "4i", 0.2393, 0, 0.2257], ["Rh", "4i", 0.2559, 0, 0.5884], ["Si", "4i", 0.3728, 0, 0.4527], ["Si", "4i", 0.383, 0, 0.9253], ["Si", "4i", 0.4618, 0, 0.7649]], "relaxed_in": "r²SCAN", "before_relaxation": {"source": "a calculated one from the Alexandria database", "space_group": "C2/m", "cell": {"a": 10.045, "b": 4.031, "c": 12.864, "beta": 110.28}, "sites": [["Sc", "4i", 0.0201, 0, 0.3745], ["Sc", "4i", 0.102, 0, 0.9215], ["Sc", "4i", 0.2392, 0, 0.225], ["Rh", "4i", 0.2565, 0, 0.5894], ["Si", "4i", 0.3736, 0, 0.4522], ["Si", "4i", 0.3832, 0, 0.9258], ["Si", "4i", 0.4633, 0, 0.7657]]}}, "values": {"formation_energy_eV_per_atom": -0.994, "energy_above_hull_meV_per_atom": 18, "cohesive_energy_eV_per_atom": 5.5, "band_gap_eV": 0.0, "states_at_fermi_level_per_eV_per_atom": 0.48, "unenhanced_sommerfeld_coefficient_mJ_per_K2_per_mol_of_atoms": 1.12, "density_g_per_cm3": 4.4, "volume_Å3_per_atom": 17.34, "magnetic_order": "none", "dimensions_of_bonding": 3, "is_polar": false, "nearest_neighbours_Å": {"Rh–Si": 2.35, "Si–Si": 2.41, "Sc–Si": 2.75}, "neighbours": {"Sc1": "6 Si (2 at 2.75, 2 at 2.88 and 2 at 2.90 Å), 4 Rh (3 at 2.92 and 1 at 2.97 Å) and 5 Sc (2 at 3.38, 2 at 3.46 and 1 at 3.57 Å) [1 more Si at 3.31 Å]", "Sc2": "7 Si at 2.78 to 2.99 Å and 8 Sc at 3.27 to 3.67 Å", "Sc3": "6 Si at 2.75 to 2.95 Å, 2 Rh at 3.11 Å and 7 Sc at 3.27 to 3.67 Å", "Rh": "4 Si (2 at 2.35, 1 at 2.41 and 1 at 2.48 Å), 6 Sc (3 at 2.92, 1 at 2.97 and 2 at 3.11 Å) and 2 Rh at 3.01 Å", "Si1": "3 Rh (2 at 2.35 and 1 at 2.41 Å), 1 Si at 2.41 Å and 5 Sc (1 at 2.75, 2 at 2.88 and 2 at 2.90 Å)", "Si2": "2 Si at 2.45 and 2.46 Å (99° apart) and 7 Sc at 2.77 to 2.99 Å", "Si3": "1 Si at 2.45 Å, 1 Rh at 2.48 Å and 7 Sc at 2.75 to 2.95 Å"}, "lowest_mixture_of_other_formulas": [{"formula": "ScSi", "space_group": "Cmcm", "share_of_atoms": 0.571, "formation_energy_eV_per_atom": -0.87, "structure_is_from": "the Materials Project"}, {"formula": "ScRhSi", "space_group": "Pnma", "share_of_atoms": 0.429, "formation_energy_eV_per_atom": -1.174, "structure_is_from": "the Materials Project"}], "energy_above_that_mixture_meV_per_atom": 6}, "notes_on_the_results": {"notes": ["The crystal lies 18 meV per atom above another structure of this formula, one from the Materials Project in space group Pnma. That structure has a formation energy of −1.013 eV per atom and 17.1 Å³ per atom, and is listed with 28 atoms in its primitive cell. On its own mesh of k-points, that structure's gap is zero in r²SCAN. The Materials Project or the COD lists a sample in that space group.", "The relaxed crystal is itself among the listed phases, one built by analogy.", "No lower state came from starting with parallel or opposed spins."]}, "run_times": {"relaxation_and_ground_state": ["The learned potential PET-MAD, first guess at the structure, which DFT may not use (14 atoms): 13 s on 4 vCPUs (AMD EPYC).", "r²SCAN single point, 2 runs (14 atoms): 15 s (144 k-points, light settings) and 24 s (36 k-points, spin-polarised) on 4 vCPUs (AMD EPYC).", "r²SCAN single point, 10 runs (14 atoms): from 6 s to 17 s (both of those: 144 k-points, spin-polarised, light settings) on 16 vCPUs (AMD EPYC), summing to 2.2 min.", "r²SCAN relaxation (14 atoms, 180 k-points, 6 steps): 18 s on 16 vCPUs (AMD EPYC).", "r²SCAN single point with band energies (14 atoms, 225 k-points, bands at 252 k-points): 23 s on 16 vCPUs (AMD EPYC).", "Together these used 49 vCPU-minutes."]}}